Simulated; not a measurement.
{"formula": "NaPuO2", "space_group": "C2/c", "property": "effective masses", "method": {"name": "r²SCAN without spin–orbit coupling or phonons, as the bare bands' conductivity masses, averaged over each edge's carriers at 300 K", "program": "The DFT code and BoltzTraP2 26.3.1"}, "notes": ["A carrier's mass is the harmonic mean over directions.", "The distance to the next band is the least at one k-point, among the states within 0.1 eV of the edge.", "The masses are averaged over magnetic domains.", "A density-of-states mass is that of one band with both spins which would hold as many carriers.", "The moments are held in their order, which a real crystal may have lost at 300 K. Another order, even of nearly the same energy, can halve or double a heavy mass.", "In reality an actinide's 5f bands are much changed by spin–orbit coupling and by correlation, which are left out, so the figures for any edge that is made of them are only a rough guide.", "Coordinates of k are in the reciprocal axes of the conventional cell.", "The remaining notes are on the crystal's structure and ground state.", "A partly filled 5f shell has several states in r²SCAN, and a calculation can end in one that is up to 0.1 eV per atom above the lowest, with another gap and another ranking of the magnetic orders.", "r²SCAN puts the filled 5f levels of plutonium too high and the empty ones too low, so the real gap may be much wider than r²SCAN's, as it was by 1.5 to 2 eV in our tests of three dioxides.", "The ground state's two gaps alone don't show whether spin–orbit coupling has inverted the bands.", "With spin–orbit coupling a gap in r²SCAN is usually too narrow, unless the bands are inverted, so it needn't be nearer the real one than the gap without.", "r²SCAN can choose the wrong magnetic order, or give one to a crystal that really has none."], "caution": "Some of these results are doubtful; see the notes after them.", "structure": {"cell": {"a": 6.794, "b": 13.643, "c": 6.154, "beta": 123.14}, "sites": [["Na", "4e", 0, 0.0688, 0.25], ["Na", "4e", 0, 0.306, 0.25], ["Pu", "4e", 0, 0.5571, 0.25], ["Pu", "4e", 0, 0.817, 0.25], ["O", "8f", 0.2304, 0.4372, 0.2102], ["O", "8f", 0.2484, 0.1877, 0.2108]], "relaxed_in": "r²SCAN", "starting_structure": "a calculated one from the Open Quantum Materials Database"}, "values": {"electron_mass_mₑ": 6.8, "electron_masses_by_direction_mₑ": {"at 6° from the normal to the ab plane": 3.4, "along b": 12, "at 6° from a": 15}, "electron_density_of_states_mass_mₑ": 4.8, "effective_density_of_conduction_states_at_300_K_per_cm3": 2.7e+20, "conduction_bottom_at": "Γ", "distance_to_the_next_conduction_band_of_its_spin_eV": 0.0, "distance_to_the_conduction_bottom_of_the_other_spin_eV": 0.44, "hole_mass_mₑ": 7.1, "hole_masses_by_direction_mₑ": {"along b": 4.7, "at 5° from the normal to the ab plane": 7.1, "at 5° from a": 14}, "hole_density_of_states_mass_mₑ": 5.4, "effective_density_of_valence_states_at_300_K_per_cm3": 3.2e+20, "valence_top_at": "near k = (0.19, 0.92, −0.04)", "distance_to_the_next_valence_band_of_its_spin_eV": 0.05, "distance_to_the_valence_top_of_the_other_spin_eV": "over 3"}, "ground_state": {"method": "r²SCAN", "program": "dft", "energy_above_hull_meV_per_atom": 0, "magnetic_order": "ferromagnetic", "kind_of_order_is_decided_in_this_method": false}, "notes_on_the_results": {"notes": ["Spin–orbit coupling, which is left out, takes much of r²SCAN's gap, so the real masses may be far from these, and even several times lighter.", "Holes, whose edge lies at a point near k = (0.19, 0.92, −0.04): 4.71 mₑ along b, 7.08 at 5° from the normal to the ab plane and 13.9 at 5° from a, with a harmonic mean of 7.05. Their density-of-states mass, that of one band with both spins which would hold as many carriers as all their valleys do, is 5.44 mₑ. At the edge's own wavevector, the next band of its spin lies 0.20 eV lower. Among the states within 0.1 eV of the edge, that vertical distance falls to about 0.05 eV. The other spin's edge lies about 3.66 eV lower.", "HSE06 puts the valence top near k = (0.33, 1, 0), so the holes' masses may differ from these.", "The gap of these bands, 0.54 eV, is well under HSE06's, 1.90, so their edges may be other states than the real ones, or have other shapes.", "The remaining notes are on the crystal's structure and ground state.", "The ground state's moments on plutonium are the spins alone, without the orbital moments that spin–orbit coupling brings. The real moments on plutonium, and their order, may be quite different, or they may vanish.", "The magnetic order is undecided, since an order that lay near or below parallel spins in rougher runs has no final run on this structure.", "A distortion to a lower symmetry shifts atoms by up to 0.03 Å, which is averaged out in the structure that is given."], "on_the_method": {"known_error": "We have no test on magnets or on bands as narrow as its electrons' and holes', whose masses depend strongly on the functional, and whose real carriers often hop as small polarons."}}, "run_times": {"this_property": ["r²SCAN single point with band energies, 6 runs (16 atoms, 180 k-points, spin-polarised): from 84 s (bands at 123 k-points) to 3.2 min (bands at 313 k-points) on 16 vCPUs (AMD EPYC), summing to 13 min.", "BoltzTraP2, band interpolation and Boltzmann transport (16 atoms, 15 bands, 479 irreducible k-points): 11 s on 4 vCPUs (Intel Xeon).", "Together these used 3.4 vCPU-hours."]}}